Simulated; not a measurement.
{"formula": "HfTi2Ni2Pd2As4", "space_group": "Pm", "property": "orbital make-up of the electronic states", "method": {"name": "r²SCAN, with Löwdin's projections of the states", "program": "our DFT code", "known_error": "In our tests on 61 crystals, our DFT code and VASP agreed within 0.05 eV on a centre and 1 point on a share nine times in ten, but another choice of orbitals often changes a share by 10 to 60% of itself, and typically moves a centre by 0.1 eV, or by 0.3 for an early metal's d and 0.7 for a metal's p."}, "notes": ["Our DFT code projects the states on free atoms' orbitals, made orthogonal by Löwdin's method, and our own script averages over energy, so counts and shares are approximate.", "A shell's centre is the mean energy of the middle 80% of its filled states, over all its element's atoms, and its marks are the means around their 10% and 90% points. Its count includes its share of the bonds, so a formally empty shell has one too.", "Energies are from the Fermi level, and states are counted down to −12 eV, or −17 for Hf 5d, Ti 3d, As 4s and As 4p. A shell may have gaps between its marks, so its centre is a mean and needn't be a level. Weight in a distant band can pull a mark far out, and the centre too.", "Densities of states are of both spins, and are converged to about 5%, except beside narrow peaks and in dips. Those at the Fermi level are averaged over about 0.1 eV, so beside a steep edge they take in its tail.", "The rest of the states lies in shells that aren't named, such as most elements' outer s, or in no orbital, as between the atoms. Most metals' empty p shells aren't projected on, so their neighbours' counts and shares take in part of that weight.", "These states are calculated without spin–orbit coupling, which would split Hf 5d."], "structure": {"cell": {"a": 6.374, "b": 3.738, "c": 7.434, "beta": 91.8}, "sites": [["Hf", "1a", 0, 0, 0], ["Ti", "1a", 0.4999, 0, 0.1225], ["Ti", "1b", 0.9258, 0.5, 0.6249], ["Ni", "1b", 0.3113, 0.5, 0.8731], ["Ni", "1b", 0.8308, 0.5, 0.2524], ["Pd", "1a", 0.0963, 0, 0.3772], ["Pd", "1a", 0.6074, 0, 0.7341], ["As", "1a", 0.2125, 0, 0.695], ["As", "1a", 0.6975, 0, 0.4169], ["As", "1b", 0.2348, 0.5, 0.1879], ["As", "1b", 0.7001, 0.5, 0.9463]], "relaxed_in": "r²SCAN", "starting_structure": "a calculated one from the Open Quantum Materials Database"}, "values": {"filled_shells": {"Hf 5d": {"electrons_per_atom": 3.2, "centre_eV": -3.34, "lower_mark_eV": null, "upper_mark_eV": -0.7}, "Ti 3d": {"electrons_per_atom": 2.9, "centre_eV": -2.28, "lower_mark_eV": -6.1, "upper_mark_eV": -0.5}, "Ni 3d": {"electrons_per_atom": 8.9, "centre_eV": -2.15, "lower_mark_eV": -3.9, "upper_mark_eV": -0.9}, "Pd 4d": {"electrons_per_atom": 9.2, "centre_eV": -3.83, "lower_mark_eV": -5.7, "upper_mark_eV": -1.8}, "As 4s": {"electrons_per_atom": 1.6, "centre_eV": -12.2, "lower_mark_eV": -13.1, "upper_mark_eV": -7.8}, "As 4p": {"electrons_per_atom": 3.8, "centre_eV": -4.34, "lower_mark_eV": -6.5, "upper_mark_eV": -1.3}}, "states_at_the_fermi_level_per_eV_per_atom": 0.13, "mean_states_per_eV_per_atom_in_ranges_from_the_fermi_level": {"−1.5 to 0 eV": 0.66, "−0.3 to 0 eV": 0.16, "0 to 0.3 eV": 0.47, "0 to 1.5 eV": 0.72}, "shares_at_the_fermi_level_percent": {"Ti 3d": 42, "Ni 3d": 18, "As 4p": 16, "Pd 4d": 9, "Hf 5d": 9, "As 4s": 1, "the rest": 4}, "states_at_the_fermi_level_per_eV_per_atom_of_its_element": {"Hf 5d": 0.12, "Ti 3d": 0.3, "Ni 3d": 0.13, "Pd 4d": 0.065, "As 4s": 0.003, "As 4p": 0.057}}, "ground_state": {"method": "r²SCAN", "program": "our DFT code", "energy_above_hull_meV_per_atom": 36, "magnetic_order": "none"}, "notes_on_the_results": {"notes": ["Part of Hf 5d lies far down, among the s bands, which pull its lower mark down to −8.9 eV, so that isn't given as a value.", "Within 1.5 eV of the Fermi level the density of states, per eV and atom and averaged over about 0.1 eV, is highest (1.00) at −0.65 eV. Within 1.5 eV of the Fermi level it is lowest (0.12) at −0.05 eV."]}, "run_times": {"this_property": ["Our DFT code, r²SCAN single point with density of states (11 atoms, 300 k-points, 1,782-point k-mesh for the density of states): 2.3 min on 16 vCPUs (Intel Xeon)."]}}